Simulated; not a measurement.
{"step": "H in the O vacancy → the vacancy + H on a nearby anion, in a cell of charge +1", "site": "a vacancy of O", "place": "2.2 Å into the amorphous Al₂O₃ from interface 1, the upper As-terminated (001) face of GaAs under Al₂O₃", "stack": "Al₂O₃ on As-terminated GaAs(001)", "series": ["the step H in the O vacancy → the vacancy + H on a nearby anion, in a cell of charge +1, at the O vacancy of amorphous Al₂O₃ in a stack of Al₂O₃ on As-terminated GaAs(001), by its depth at interface 1, the upper As-terminated (001) face of GaAs under Al₂O₃"], "model": "The clean cell has 242 atoms and is 11.3 × 11.3 Å in the plane. It repeats 19 Å of GaAs and 12 Å of amorphous Al₂O₃, with no vacuum. The cell is a periodic stack of 19 Å of GaAs(001), at its own r²SCAN lattice in the plane, and 12 Å of amorphous Al₂O₃, of about 3.1 g/cm³. The channel's two faces have 12 As–Al and 4 As–H bonds, and 4 As–As between their own atoms. The film has just enough oxygen to close every shell. The learned potentials NEP89 and PET-MAD melted the film and cooled it over about 110 ps, with restraints that kept the faces' chosen bonds, the layers and a small dipole, and kept it from crystallising. It was chosen from several such quenches for a clean gap and a weak field in the channel, in r²SCAN. r²SCAN made and undid 24 defects in it, to let it settle, and relaxed its atoms and its period. A real interface has many local structures, and this is only one model. Its faces' As was allowed to bond to the film's metal but not to O, which sets a large dipole. Eight As atoms there are threefold. In HSE06 the film's bands, and probably its defects' levels with them, lie 1.0 eV lower against the channel than on a cation-terminated (001) face, and the barrier for electrons is 0.4 eV in place of 1.4. Measured barriers are nearer the latter.", "method": "Plane-wave PAW DFT in our DFT code, with waves that fade out about a cutoff of 510 eV and end at 561, the one k-point (¼, ¼, ¼) and 0.01 eV of Gaussian smearing. A model of springs sketched routes for this step, with its possible partners and the sides from which they meet. A learned potential followed those, and proposed 4 routes. The meta-GGA r²SCAN took a single point at each one's top, and relaxed the ends of the lowest 1, with all atoms free in a fixed lattice. It ran a climbing-image nudged elastic band of five inner images on 1 of them. The screened hybrid HSE06 then relaxed that route's ends and band again. The values in the double range-separated hybrid HISS are single points on HSE06's structures. A charge's periodic images are removed by this study's own solution of Komsa and Pasquarello's model for layered dielectrics. A band edge is the bulk's in the same functional, lined up by the potential in its layer. Every functional's start, top and end were solved with a search for lower electronic states. This is one step at one site of one model, and another mechanism can be lower. The energies have no vibrations, tunnelling or temperature.", "known_errors": "Against 10 measured activation energies of H₂'s reaction with dangling bonds and of the H's loss, with zero-point terms, HSE06 was 0.35 eV off on average (16% of their size). That missed our marks, but beat predicting no change between like cases. The others' mean misses were: HISS 0.36 eV (17%), r²SCAN 0.39 eV (18%). At the Si and Ge of a channel, its barriers counted from H₂ in the gas were on average 0.33 eV too low (21%), and its energies to free an H atom 0.48 eV too high (18%). Some of the measured barriers count from H₂ dissolved in the oxide, which could move that first error by 0.1 eV (6%) either way. Those are all in Si, SiGe, SiC or SiO₂, and no other material's, passivant's or step's energy was checked. In 162 cases drawn at random, a wider search from another seed found a top over 0.1 eV lower in r²SCAN for 11, by up to 1.05 eV (65% of its barrier). In 124 cases, VASP's r²SCAN barrier on the same structures differed by 0.01 eV on average (0.9%).", "notes": ["In HSE06 the program warned that an end may lie above its minimum, which would make the barrier from it too low.", "In HSE06 the path passes a well of at least 0.44 eV, so it is more than one step, and only one of its tops was climbed.", "In r²SCAN the path passes a well of at least 0.34 eV, so it is more than one step, and only one of its tops was climbed."], "conventions": "The reaction energy is the end's less the start's. Each is this route's own local minimum, with the reactants or the products side by side, and their lowest form can lie well under it. Atoms keep their numbers in the clean stack, but for added ones and the site's own H, which follow those, and z runs across the layers. Each near atom is given in one periodic image, so a bond may cross the cell's edge. An IAO charge is an atom's charge in our DFT code's intrinsic atomic orbitals. This thin cell's gap is wider than the bulk's, so it can hold a carrier on atoms that it would leave in a thick layer.", "bonds_in_HSE06": {"broken": ["Al127–H243", "O133–Al140", "Al206–H243"], "formed": ["O133–Al210", "O133–H243"]}, "barrier_eV": {"HSE06": 1.94, "HISS": 2.26, "r²SCAN": 2.01}, "reverse_barrier_eV": {"HSE06": 0.43, "HISS": 0.5, "r²SCAN": 0.37}, "reaction_energy_eV": {"HSE06": 1.51, "HISS": 1.76, "r²SCAN": 1.64}, "agreement_of_the_functionals": {"spread_of_the_barrier": "0.32 eV, or 16% of HSE06's barrier", "all_give_the_reaction_energy_one_sign": true}, "paths": {"HSE06": {"distance_along_it_angstrom": [0.0, 1.61, 3.28, 4.96, 6.6, 8.23, 9.99], "uncorrected_energy_eV": [0.0, -0.02, 1.01, 0.89, 0.57, 1.93, 1.5], "lengths_angstrom": {"Al127–H243": [1.76, 1.82, 3.29, 4.53, 4.94, 4.45, 5.1], "O133–Al140": [1.79, 1.83, 1.81, 1.8, 1.83, 2.03, 3.05], "O133–Al210": [3.47, 3.49, 3.55, 3.44, 3.32, 3.3, 2.07], "O133–H243": [2.36, 2.4, 2.41, 2.77, 2.83, 1.25, 0.98], "Al140–H243": [2.41, 2.21, 2.54, 2.88, 2.93, 2.17, 2.99], "Al206–H243": [1.8, 1.72, 1.66, 3.12, 3.49, 2.55, 2.49]}}, "r²SCAN": {"distance_along_it_angstrom": [0.0, 1.52, 3.11, 5.02, 6.71, 8.31, 10.02], "uncorrected_energy_eV": [0.0, 0.02, 0.81, 0.99, 0.65, 2.01, 1.64], "lengths_angstrom": {"Al127–H243": [1.76, 1.83, 3.2, 4.54, 4.95, 4.46, 5.08], "O133–Al140": [1.79, 1.83, 1.82, 1.81, 1.83, 2.04, 3.07], "O133–Al210": [3.46, 3.46, 3.55, 3.41, 3.3, 3.27, 2.07], "O133–H243": [2.36, 2.39, 2.44, 2.77, 2.81, 1.24, 0.98], "Al140–H243": [2.41, 2.19, 2.63, 2.88, 2.92, 2.17, 3.0], "Al206–H243": [1.79, 1.72, 1.59, 3.13, 3.5, 2.55, 2.49]}}}, "hydrogen's_vibrations_in_r²SCAN": {"moving_atoms_with_all_others_held": ["H243"], "harmonic_modes_per_cm": {"start": [727, 1252, 1468], "top": ["1154i", 1047, 1186], "end": [758, 1031, 3348]}, "zero_point_energy_to_add_eV": {"barrier": {"H": -0.075, "D": -0.053}, "reverse_barrier": {"H": -0.18, "D": -0.127}, "reaction_energy": {"H": 0.105, "D": 0.074}}}, "rates": {"about": "Estimates as (kT/h) exp(−barrier/kT), with any zero-point term above, and with no entropy or tunnelling. They are for atoms that already lie as at that end, so the supply of a reactant isn't in them. A barrier under 0.15 eV has none, nor has a path with no top between its ends, or an end that is held or that lies over a dip. The isotope ratio is from the harmonic partition functions of the modes above. An error of 0.1 eV is a factor of 18 at 125 °C, and of 6 at 400 °C.", "forward at 125 °C": {"log10_per_second": {"HSE06": -10.7, "HISS": -14.7, "r²SCAN": -11.6}, "spread_in_decades": 4.0, "rate_over_that_with_D_for_every_moving_H": 2.0}, "forward at 400 °C": {"log10_per_second": {"HSE06": -0.8, "HISS": -3.2, "r²SCAN": -1.3}, "spread_in_decades": 2.4, "rate_over_that_with_D_for_every_moving_H": 1.6}, "reverse at 125 °C": {"log10_per_second": {"HSE06": 9.8, "HISS": 8.9, "r²SCAN": 10.5}, "spread_in_decades": 1.6, "rate_over_that_with_D_for_every_moving_H": 4.9}, "reverse at 400 °C": {"log10_per_second": {"HSE06": 11.3, "HISS": 10.8, "r²SCAN": 11.7}, "spread_in_decades": 0.9, "rate_over_that_with_D_for_every_moving_H": 2.7}}, "electrons_in_HSE06": {"gap of GaAs, eV": 1.25, "start": {"iao_charges": {"H243": -0.25, "Al140": 0.99, "Al127": 1.11, "Al206": 1.25, "Al195": 1.34, "O133": -0.9}}, "top": {"iao_charges": {"H243": 0.25, "Al140": 0.6, "Al127": 1.03, "Al206": 1.22, "Al195": 1.26, "O133": -0.82}}, "end": {"iao_charges": {"H243": 0.4, "Al140": 0.51, "Al127": 1.11, "Al206": 1.08, "Al195": 1.27, "O133": -0.73}, "localised orbitals over the valence edge of GaAs": [{"eV": 1.15, "spin": "both", "filling": 0.0, "largest_shares": {"Al140": 0.28, "Al206": 0.12, "Al160": 0.07, "As104": 0.07}}]}}, "ends_in_HSE06": {"start": [{"atom": "H243", "bonds_angstrom": {"Al127": 1.765, "Al206": 1.798}, "bond_angles_degrees": [104.4]}, {"atom": "Al140", "bonds_angstrom": {"O186": 1.724, "O133": 1.792, "As104": 2.297}, "bond_angles_degrees": [102.2, 111.4, 140.0]}, {"atom": "Al127", "bonds_angstrom": {"H243": 1.765, "O176": 1.859, "O183": 1.859, "O136": 1.906, "O155": 1.949}}, {"atom": "Al206", "bonds_angstrom": {"H243": 1.798, "O161": 1.798, "O133": 1.862, "O155": 1.877, "O238": 1.909}}, {"atom": "Al195", "bonds_angstrom": {"O239": 1.714, "O149": 1.779, "O166": 1.798, "O161": 1.804}, "bond_angles_degrees": [96.8, 99.3, 108.5, 108.6, 112.9, 129.3]}, {"atom": "O133", "bonds_angstrom": {"Al140": 1.792, "Al206": 1.862, "Al230": 1.894}, "bond_angles_degrees": [105.4, 113.7, 139.7]}], "end": [{"atom": "H243", "bonds_angstrom": {"O133": 0.978}}, {"atom": "Al140", "bonds_angstrom": {"O186": 1.775, "As104": 2.335}, "bond_angles_degrees": [117.9]}, {"atom": "Al127", "bonds_angstrom": {"O176": 1.837, "O183": 1.837, "O136": 1.897, "O155": 1.899}, "bond_angles_degrees": [86.0, 88.5, 89.4, 90.5, 109.4, 164.6]}, {"atom": "Al206", "bonds_angstrom": {"O161": 1.791, "O155": 1.856, "O238": 1.862, "O133": 1.969}, "bond_angles_degrees": [76.8, 88.7, 98.0, 98.8, 98.8, 172.6]}, {"atom": "Al195", "bonds_angstrom": {"O239": 1.754, "O161": 1.797, "O166": 1.802, "O149": 1.806}, "bond_angles_degrees": [90.2, 96.4, 103.6, 107.6, 114.9, 141.8]}, {"atom": "O133", "bonds_angstrom": {"H243": 0.978, "Al206": 1.969, "Al230": 2.013, "Al210": 2.072}, "bond_angles_degrees": [93.7, 96.1, 103.5, 110.9, 116.0, 133.8]}]}, "near_atoms_in_HSE06_angstrom": {"start": {"H243": [0.85, 2.38, 1.34], "O133": [-0.11, 0.24, 1.54], "As104": [-0.3, 0.76, -1.61], "Al140": [-1.11, 1.28, 0.48], "Al206": [1.65, 0.81, 1.71], "O168": [-1.07, -2.16, 1.11], "Al230": [-1.34, -0.94, 2.39], "H105": [1.96, -1.98, -0.27], "O238": [2.63, -0.83, 1.6], "O186": [-2.59, 1.73, 1.25], "O149": [-1.42, 0.44, 3.68], "O218": [-3.18, -0.63, 2.18], "Al210": [2.0, -2.44, 2.16], "O161": [1.46, 0.79, 3.5], "O155": [3.13, 1.96, 1.57], "Al195": [-0.1, 1.61, 3.86], "O212": [0.83, -3.73, 1.98], "O137": [-1.17, -2.35, 3.58], "As97": [2.39, 3.61, -1.26], "Al127": [2.08, 3.59, 1.7], "O220": [1.74, -1.96, 3.87], "Al119": [4.37, -0.77, 2.03], "Al144": [-3.6, 3.09, 1.61], "Al124": [2.48, -0.4, 4.33], "O239": [-0.66, 3.15, 3.35], "Al242": [4.76, 1.92, 0.81], "O176": [0.79, 4.92, 1.86], "Al160": [-0.85, 4.61, 2.48], "O136": [2.28, 3.65, 3.6]}, "top, those over 0.1 Å from the start": {"H243": [0.0, 0.0, 0.0], "O133": [0.08, 0.04, 1.25], "As104": [-0.64, 0.99, -1.39], "Al140": [-0.81, 1.82, 0.84], "Al206": [1.73, 0.73, 1.73], "Al230": [-1.31, -0.93, 2.27], "O186": [-2.51, 1.8, 1.42], "O149": [-1.27, 0.54, 3.45], "O155": [3.04, 1.97, 1.53], "Al195": [0.03, 1.73, 3.83], "O239": [-0.67, 3.36, 3.82], "Al160": [-0.86, 4.62, 2.61]}, "end, those over 0.1 Å from the start": {"H243": [0.25, -0.95, 0.71], "O133": [0.51, -0.74, 1.63], "As104": [-0.47, 0.73, -1.31], "Al140": [-0.86, 1.83, 0.71], "Al206": [1.78, 0.76, 1.69], "O168": [-1.25, -2.19, 1.01], "H105": [2.0, -2.08, -0.19], "O238": [2.89, -0.73, 1.57], "O186": [-2.51, 1.82, 1.36], "O149": [-1.24, 0.52, 3.37], "Al210": [1.89, -2.22, 2.09], "O161": [1.58, 0.81, 3.47], "O155": [3.07, 2.09, 1.54], "Al195": [0.06, 1.71, 3.78], "Al127": [2.09, 3.71, 1.68], "Al119": [4.52, -0.78, 2.12], "Al124": [2.59, -0.36, 4.35], "O239": [-0.64, 3.32, 3.66]}}, "run_times": ["r²SCAN relaxation in our DFT code (242 atoms): 146 s on 16 vCPUs (AMD EPYC).", "r²SCAN single point with a search for lower states in our DFT code, 4 runs (242 atoms): 100 to 445 s each on 32 vCPUs (AMD EPYC, Intel Xeon).", "sketches of the reaction's routes from a model of springs: 4 s on 2 vCPUs (AMD EPYC).", "searches for saddles and their ends with a learned potential, and not DFT (242 atoms): 41 s on one shared H100.", "r²SCAN single point in our DFT code, 4 runs (242 atoms): 67 to 108 s each on 16 vCPUs (AMD EPYC, AMD EPYC 9755, Intel Xeon, Intel Xeon 6975P-C).", "r²SCAN relaxation of a reaction's end in our DFT code, 2 runs (242 atoms): 131 to 147 s each on 16 vCPUs (AMD EPYC).", "r²SCAN elastic band in our DFT code (242 atoms): 1,700 s on 32 vCPUs (Intel Xeon).", "HSE06 relaxation in our DFT code (242 atoms): 32 s on one H200.", "HSE06 single point with a search for lower states in our DFT code (242 atoms): 48 s on one H200.", "HSE06 relaxation of a reaction's end in our DFT code, 2 runs (242 atoms): 499 to 575 s each on 32 vCPUs (Intel Xeon).", "HSE06 elastic band in our DFT code (242 atoms): 175 s on one H100.", "HSE06 single point with a search for lower states in our DFT code, 3 runs (242 atoms): 959 to 1,084 s each on 32 vCPUs (AMD EPYC).", "HISS single point with a search for lower states in our DFT code, 3 runs (242 atoms): 945 to 2,772 s each on 32 vCPUs (AMD EPYC, Intel Xeon).", "HISS single point with a search for lower states in our DFT code (242 atoms): 74 s on one H200.", "r²SCAN displacements of hydrogen in our DFT code, 3 runs (242 atoms): 342 to 665 s each on 16 vCPUs (AMD EPYC, Intel Xeon)."]}